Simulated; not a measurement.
{"formula": "BiSI", "space_group": "Pnma", "property": "effective masses", "method": {"name": "r²SCAN+rVV10 without spin–orbit coupling or phonons, as the bare bands' conductivity masses, averaged over each edge's carriers at 300 K", "program": "Our DFT code and BoltzTraP2 26.3.1", "known_error": "Without spin–orbit coupling, masses in compounds of Tl, Pb, Bi, Po or At can be far off, and in our tests on two lead chalcogenides were about four times the measured ones or more."}, "notes": ["A carrier's mass is the harmonic mean over directions.", "The distance to the next band is the least at one k-point, among the states within 0.1 eV of the edge.", "Spin–orbit coupling on its heavy atoms can change the masses markedly.", "Coordinates of k are in the reciprocal axes of the conventional cell.", "The remaining notes are on the crystal's structure and ground state.", "Without spin–orbit coupling, the gap in r²SCAN+rVV10 of a compound of Pb, Bi or Po can be far wider than the real one, as it is in PbTe and Bi₂Te₃.", "With spin–orbit coupling a gap in r²SCAN+rVV10 is usually too narrow, so it needn't be nearer the real one than the gap without."], "caution": "The crystal's structure or ground state is in some doubt; see the notes after the results.", "values": {"electron_mass_mₑ": 0.41, "electron_masses_by_direction_mₑ": {"along b": 0.24, "along c": 0.4, "along a": 1.4}, "electron_density_of_states_mass_mₑ": 1.2, "effective_density_of_conduction_states_at_300_K_per_cm3": 3.2e+19, "conduction_bottom_at": "near k = (0.25, 0, 0.42)", "distance_to_the_next_conduction_band_eV": 0.0, "hole_mass_mₑ": 1.2, "hole_masses_by_direction_mₑ": {"along c": 0.89, "along b": 1.4, "along a": 1.8}, "hole_density_of_states_mass_mₑ": 4.2, "effective_density_of_valence_states_at_300_K_per_cm3": 2.1e+20, "valence_top_at": "near k = (0, 0, 0.41)", "distance_to_the_next_valence_band_eV": 0.0}, "structure": {"cell": {"a": 8.578, "b": 4.174, "c": 10.357}, "sites": [["Bi", "4c", 0.1298, 0.25, 0.1232], ["S", "4c", 0.3409, 0.25, 0.4521], ["I", "4c", 0.5094, 0.25, 0.8287]], "relaxed_in": "r²SCAN+rVV10", "starting_structure": "a measured one from the Crystallography Open Database"}, "ground_state": {"method": "r²SCAN+rVV10", "program": "our DFT code", "energy_above_hull_meV_per_atom": 0, "magnetic_order": "none"}, "repeats": [{"of": "a calculation of effective masses", "report": ["Carrier masses, on the structure that our DFT code relaxed, by BoltzTraP2 on VASP's bands in r²SCAN+rVV10 without spin–orbit coupling, whose gap is 2.07 eV. They are averaged over the carriers in all of a band edge's valleys at 300 K, with one relaxation time. Below, k is in the reciprocal axes of the conventional cell.", "Electrons, whose edge lies at a point near k = (0.25, 0, 0.42): 0.24 mₑ along b, 0.40 along c and 1.39 along a, with a harmonic mean of 0.41. Their density-of-states mass, with all bands and valleys, is 1.18 mₑ. At the edge's own wavevector, the next band lies 0.10 eV higher. Among the states within 0.1 eV of the edge, that vertical distance falls to zero.", "Holes, whose edge lies at a point near k = (0, 0, 0.41): 0.88 mₑ along c, 1.36 along b and 1.75 along a, with a harmonic mean of 1.23. Their density-of-states mass, with all bands and valleys, is 4.16 mₑ. At the edge's own wavevector, the next band lies 0.11 eV lower. Among the states within 0.1 eV of the edge, that vertical distance falls to zero.", "Each run chooses its own uniform k-mesh, which here has 144 points, so part of any difference from another run may be the mesh's."], "run_times": {"this_calculation": ["BoltzTraP2, band interpolation and Boltzmann transport (12 atoms, 9 bands, 694 irreducible k-points): 19 s on 4 vCPUs (Intel Xeon)."]}}], "notes_on_the_results": {"notes": ["The remaining notes are on the crystal's structure and ground state.", "Only estimates put some other structures of this formula higher, so one may still be lower. They rest partly on a stored DFT result in our DFT code's r²SCAN, shifted by a fit to the scale of our DFT code's r²SCAN+rVV10, and partly on a structure that a learned potential relaxed, and DFT didn't."]}, "run_times": {"this_property": ["Our DFT code, r²SCAN+rVV10 single point with band energies, 6 runs (12 atoms, 36 k-points): from 7 s (bands at 36 k-points) to 18 s (bands at 320 k-points) on 16 vCPUs (AMD EPYC), summing to 79 s.", "Our DFT code, r²SCAN+rVV10 single point with band energies (12 atoms, 36 k-points, bands at 2 k-points): 10 s on 4 vCPUs (AMD EPYC).", "BoltzTraP2, band interpolation and Boltzmann transport (12 atoms, 9 bands, 694 irreducible k-points): 12 s on 4 vCPUs (AMD EPYC).", "Together these used 23 vCPU-minutes."]}}